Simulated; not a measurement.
{"formula": "Pd3Ag2Zn", "space_group": "Cmmm", "property": "Bader charges", "method": {"name": "r²SCAN, with Bader's analysis of the density", "program": "our DFT code", "known_error": "In our tests on over 100 crystals, our DFT code's and VASP's mean charges of an element differed by 0.01 e in the median, and by about 0.3 e at most, in perchlorates, where our DFT code's match a calculation with all the electrons."}, "notes": ["A Bader charge is not an oxidation state: in a salt it's usually smaller, and in an alloy it also counts how the atoms share the space.", "Our own script averages the atoms' charges, and gives any maximum of the density on a bond between two like atoms of a non-metal or metalloid to those atoms.", "Electrons between the atoms, as in an electride, count as an atom's unless the density has a maximum there."], "structure": {"cell": {"a": 4.349, "b": 13.05, "c": 6.508}, "sites": [["Pd", "4k", 0, 0, 0.2608], ["Pd", "8n", 0, 0.3266, 0.2736], ["Ag", "2b", 0.5, 0, 0], ["Ag", "2c", 0.5, 0, 0.5], ["Ag", "4i", 0, 0.1659, 0], ["Zn", "4j", 0, 0.1608, 0.5]], "relaxed_in": "r²SCAN", "starting_structure": "a calculated one from the Alexandria database"}, "values": {"mean_charges_e": {"Pd": -0.23, "Ag": 0.09, "Zn": 0.52}, "mean_basin_volumes_Å3": {"Pd": 16.5, "Ag": 15.7, "Zn": 11.2}}, "ground_state": {"method": "r²SCAN", "program": "our DFT code", "energy_above_hull_meV_per_atom": 19, "magnetic_order": "none"}, "run_times": {"this_property": ["Our DFT code, r²SCAN single point with Bader charges (12 atoms, 480 k-points): 46 s on 4 vCPUs (AMD EPYC)."]}}